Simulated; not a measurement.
{"formula": "TiAg", "space_group": "P4/nmm", "property": "relaxed structure and ground state", "method": {"name": "r²SCAN+D4", "program": "dft", "in_general": "The crystal is relaxed with density functional theory in a plane-wave PAW code, using r²SCAN+D4, with spin. That is r²SCAN, a meta-GGA functional, with the D4 correction for dispersion forces. DFT starts from a learned potential's guess (PET-MAD or PET-OMat) where that lies near the starting structure, and from the starting structure too where the guess goes far. A few collinear magnetic orders are tried wherever a moment survives, and the relaxation keeps the starting symmetry unless such an order lowers it. All this is at 0 K, for perfectly ordered crystals, without zero-point energy, spin–orbit coupling or a Hubbard U. D4 adds an attraction between pairs of atoms, whose strength goes by their elements, their numbers of neighbours and their estimated charges, and a term for triples. For many elements the pairs' strength can change abruptly with the number of neighbours, which put steps of up to 40 meV per atom in the energies of their measured crystals as we scaled the cells. Such steps turned up with Be, Na, Mg, K, Ca, Cr, Mn, Fe, Co, Ni, Rb, Sr, Tc, Ru, Pd, In, Sn, Cs, Ba, Eu, Re, Os, Tl and Pb, though seldom with some of them. Smaller ones, of up to about 7 meV per atom, also turned up with some of the other elements, most often Mo and W."}, "values": {"volume_Å3_per_atom": 16.97, "density_g_per_cm3": 7.62, "formation_energy_eV_per_atom": -0.048, "band_gap_eV": 0.0, "magnetic_order": "none"}, "structure": {"origin_choice": 2, "cell": {"a": 2.888, "c": 8.138}, "sites": [["Ti", "2c", 0.25, 0.25, 0.116], ["Ag", "2c", 0.25, 0.25, 0.6272]], "relaxed_in": "r²SCAN+D4", "starting_structure": "a calculated one from the Materials Project", "before_relaxation": {"space_group": "P4/nmm", "origin_choice": 2, "cell": {"a": 2.904, "c": 8.133}, "sites": [["Ti", "2c", 0.25, 0.25, 0.1165], ["Ag", "2c", 0.25, 0.25, 0.6267]]}}, "notes_on_the_results": {"notes": ["Relaxed TiAg: space group P4/nmm, 4 atoms in the primitive cell, 16.97 Å³ per atom, 7.62 g/cm³", "Neighbours: Ti has 8 Ti (4 at 2.78 and 4 at 2.89 Å) and 4 Ag at 2.92 Å [cuboctahedron]. Ag has 8 Ag (4 at 2.89 and 4 at 2.91 Å) and 4 Ti at 2.92 Å [cuboctahedron].", "Formation energy: −0.048 eV per atom, from ω-Ti (space group P6/mmm; r²SCAN+D4 puts this form 18 meV per atom lower than hcp Ti) and fcc Ag (space group Fm-3m).", "Magnetism: no moments. No lower state came from starting with parallel spins.", "Band gap (r²SCAN+D4): none, so it is a metal. The density of states at the Fermi level, averaged over about 0.1 eV, is 0.33 per eV per atom."]}, "run_times": {"this_calculation": ["r²SCAN+D4 single point, 4 runs (4 atoms): from 4 s (128 k-points, spin-polarised) to 9 s (432 k-points, spin-polarised, light settings) on 4 vCPUs (AMD EPYC), summing to 25 s.", "r²SCAN+D4 relaxation (4 atoms, 588 k-points, 6 steps): 8 s on 4 vCPUs (AMD EPYC).", "r²SCAN+D4 relaxation (4 atoms, 3,072 k-points, 6 steps): 31 s on 16 vCPUs (Intel Xeon).", "r²SCAN+D4 single point with band energies (4 atoms, 726 k-points, bands at 288 k-points): 12 s on 4 vCPUs (AMD EPYC).", "Together these used 11 vCPU-minutes."]}}